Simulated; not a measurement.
{"formula": "MgTa2S4", "space_group": "Imm2", "property": "band gap under pressure", "method": {"name": "r²SCAN, from cells of slightly less and more volume with the shape and atoms relaxed, at 0 K", "program": "dft", "known_error": "In our tests of r²SCAN on nine mostly stiff crystals without moments, the gap's dE/d ln V was on average 1.0 eV from the measured one and its dE/dP 7 meV per GPa, though a soft crystal's error per GPa can be many times that."}, "notes": ["The slopes leave out spin–orbit coupling, which can change them.", "The remaining notes are on the crystal's structure and ground state.", "The crystal lies 50 meV per atom above another structure of this formula, one from our own calculations in space group Pnnm."], "caution": "Some of these results are doubtful; see the notes after them.", "structure": {"cell": {"a": 3.345, "b": 13.377, "c": 5.734}, "sites": [["Mg", "2a", 0, 0, 0], ["Ta", "4d", 0, 0.2522, 0.0098], ["S", "4d", 0, 0.1326, 0.677], ["S", "4d", 0, 0.3687, 0.674]], "relaxed_in": "r²SCAN", "starting_structure": "a calculated one, made by putting other elements into a structure from the Materials Project or the Crystallography Open Database and relaxing it with the learned potential PET-OMat"}, "values": {"gap_slope_with_pressure_meV_per_GPa": 7.0, "gap_slope_with_log_volume_eV": -0.68, "least_direct_gap_slope_with_log_volume_eV": -0.39, "hydrostatic_bulk_modulus_GPa": 98.3}, "ground_state": {"method": "r²SCAN", "program": "dft", "energy_above_hull_meV_per_atom": 50, "band_gap_eV": 0.29, "band_gap_with_spin_orbit_eV": 0.24, "magnetic_order": "none"}, "notes_on_the_results": {"notes": ["With 1% less and more volume (steps of 0.01 in ln V), and the shape and atoms relaxed, the pressure changes by +1.01 and −0.96 GPa, which is a bulk modulus of 98.3 GPa. Each 1% of volume changes a by 0.30%, b by 0.40% and c by 0.30%.", "The r²SCAN gap changes by +6 meV when squeezed and by −8 meV when stretched, so dE/d ln V is −0.68 eV and dE/dP is 7.0 meV per GPa.", "The least direct gap changes by +4 meV when squeezed and by −4 meV when stretched, so its dE/d ln V is −0.39 eV and its dE/dP is 4.0 meV per GPa.", "A slope of under 1 eV in the volume is within the method's error, so even its sign is unsure.", "The remaining notes are on the crystal's structure and ground state.", "In r²SCAN, a gap as narrow as this crystal's is often half the real one, or less."]}, "run_times": {"this_property": ["r²SCAN relaxation in a fixed cell, 6 runs (7 atoms, 432 k-points): from 9 s (1 step) to 19 s (4 steps) on 16 vCPUs (AMD EPYC), summing to 77 s.", "r²SCAN single point with band energies, 3 runs (7 atoms, 200 k-points, bands at 174 k-points): 27 to 29 s each on 4 vCPUs (AMD EPYC), summing to 84 s.", "Together these used 26 vCPU-minutes."]}}